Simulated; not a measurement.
{"formula": "MgZr4O9", "space_group": "C2/m", "property": "spin–orbit splittings at the band edges", "method": {"name": "r²SCAN with spin–orbit coupling", "program": "dft", "known_error": "In our tests on 11 semiconductors with no atom heavier than tellurium, r²SCAN's split-off energies were typically 5% under the measured ones (in Carrier and Wei, arXiv:cond-mat/0403409), while its gaps are usually too narrow, and its spin splittings have had only one test against measurement (Sakano et al., arXiv:1205.3005)."}, "notes": ["The bands, and so the gap, were made self-consistent with spin–orbit coupling, with no atom moved.", "The crystal has an inversion, which with time reversal keeps every level twofold, so no band's spins are split.", "Coordinates of k are in the reciprocal axes of the conventional cell.", "The remaining notes are on the crystal's structure and ground state.", "The gap in r²SCAN is typically 20 to 30% too narrow, by our tests."], "values": {"r²SCAN_gap_without_the_coupling_eV": 4.28, "r²SCAN_gap_with_the_coupling_eV": 4.28, "valence_top_at": "Γ", "conduction_bottom_at": "zone-boundary point k = (1, 0, −0.5)", "valence_spin_splitting_meV": 0, "valence_spin_splitting_coefficient_α_eV_Å": 0, "conduction_spin_splitting_meV": 0, "conduction_spin_splitting_coefficient_α_eV_Å": 0}, "structure": {"cell": {"a": 32.286, "b": 3.423, "c": 5.978, "beta": 91.38}, "sites": [["Mg", "2a", 0, 0, 0], ["Mg", "2d", 0, 0.5, 0.5], ["Zr", "4i", 0.0793, 0, 0.679], ["Zr", "4i", 0.1874, 0, 0.3978], ["Zr", "4i", 0.2937, 0, 0.1156], ["Zr", "4i", 0.4003, 0, 0.8212], ["O", "4i", 0.0169, 0, 0.7016], ["O", "4i", 0.0653, 0, 0.0602], ["O", "4i", 0.1226, 0, 0.3966], ["O", "4i", 0.179, 0, 0.7609], ["O", "4i", 0.2289, 0, 0.1201], ["O", "4i", 0.2857, 0, 0.4776], ["O", "4i", 0.3349, 0, 0.8364], ["O", "4i", 0.3946, 0, 0.1773], ["O", "4i", 0.4391, 0, 0.5491]], "relaxed_in": "r²SCAN", "starting_structure": "a calculated one from the Alexandria database"}, "ground_state": {"method": "r²SCAN", "program": "dft", "energy_above_hull_meV_per_atom": 64, "magnetic_order": "none"}, "notes_on_the_results": {"notes": ["Without the coupling, neither edge is a threefold level that lies clear of the other bands, so no split-off energy is given."]}, "run_times": {"this_property": ["r²SCAN+SOC single point with band energies (28 atoms, 49 k-points, with a search for the band edges over many further k-points): 39 s on 16 vCPUs (AMD EPYC)."]}}